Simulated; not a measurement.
{"material": "amorphous CaSiO₃ on 4H-SiC", "family": "amorphous insulators on GaN and silicon carbide", "design": {"channel": "4H-SiC", "host": "Si", "guest": "Ca", "share": 0.5, "nitrogen": 0}, "what": "one periodic stack of amorphous CaSiO₃ and 4H-SiC(0001), with two interfaces", "formula": "Ca21C120H24O75Si141", "method": "Quenched from the melt with the learned potential PET-MAD, and partly relaxed in r²SCAN with the channel's inner planes held. The barriers use this stack's line-up, HSE06 edges for the channel, and dielectric-dependent PBE0 edges for the vibrating glass. The channel is two mirrored halves, whose backs are capped with hydrogen and face each other across a gap.", "check_against_measurements": {"summary": "Barriers for holes were compared with 18 photoemission values from three groups, mostly of simple oxides on GaN. A change of insulator within one group's values was 0.63 eV off, against 1.03 eV for predicting no change, but among the metal oxides alone it was hardly better than predicting no change. Barriers for electrons failed the same check (1.6 eV off, no better than no change), and oxynitrides, the interface's own dipole and the other properties are unchecked.", "properties": {"barrier for holes": {"bar": "missed, with an error in a change of 0.63 eV, where 0.5 was allowed and predicting no change gives 1.03", "least_change_taken_as_resolved": "0.65 eV"}}, "failed": {"barrier for electrons": "an error in a change of 1.63 eV, against a bar of 0.50 and 1.60 for predicting no change"}}, "known_limit": "Against 12 measured cases on GaN and SiC, ten of this method's conduction edges were within about 0.8 eV, as often high as low. MgO's was about 3 eV too low, and that of an oxide of Al and Ti 1.5 eV too high. So a change in the barrier for electrons between insulators was no better than predicting none.", "caveats": ["By our own rule, a cell is partly crystallised if its cations' strongest Bragg peak is over half a perfect crystal's. Glassy ones have 0.15 to 0.4 of it, and some lie between.", "The hybrid's gaps of these glasses can miss those of real films by about 2 eV either way. Silica's is 9.9 eV against a measured 8.9 (Afanas'ev and Stesmans, 2000), and MgO's barriers on GaN are 2.3 eV for holes and 0.1 for electrons, against a measured 1.2 and 2.8 (Supardan and colleagues, 2019)."], "against_photoemission": "This very pair wasn't compared. In the check's SiO₂ on 4H-SiC, the insulator's conduction edge over the channel's valence edge is 0.13 eV above one group's measured value, and the barrier for holes is 0.88 eV above one group's measured value. This design may miss by another amount.", "quench_ps": 13.8, "partly_crystallised": false, "strongest_bragg_peak_of_the_cations": 0.159, "barriers_ev": {"electrons": 1.457, "holes": 2.75}, "r2scan_gap_at_one_k_point_ev": 2.914, "largest_force_left_ev_angstrom": 0.067, "structure_from_learned_potential": {"lattice_angstrom": [[9.228, 5.328, 0.0], [-9.228, 5.328, 0.0], [0.0, 0.0, 46.626]], "sites_fractional": [["Si", 0.0008, 0.4996, 0.5874], ["Si", 0.1651, 0.8355, 0.589], ["Si", 0.9959, 0.0013, 0.588], ["Si", 0.1646, 0.3373, 0.5876], ["Si", 0.3312, 0.665, 0.5881], ["Si", 0.3311, 0.1677, 0.5894], ["Si", 0.4988, 0.4997, 0.5867], ["Si", 0.6669, 0.8354, 0.5868], ["Si", 0.5016, 0.0043, 0.5905], ["Si", 0.6655, 0.3355, 0.5877], ["Si", 0.8318, 0.6679, 0.5853], ["Si", 0.832, 0.1652, 0.5872], ["C", 0.166, 0.668, 0.5746], ["C", 0.3331, 0.0017, 0.5754], ["C", 0.1644, 0.1684, 0.5755], ["C", 0.3334, 0.5001, 0.574], ["C", 0.4981, 0.8342, 0.5757], ["C", 0.4985, 0.3331, 0.5743], ["C", 0.6641, 0.6667, 0.5735], ["C", 0.8321, 0.0006, 0.5728], ["C", 0.667, 0.1697, 0.5751], ["C", 0.834, 0.5005, 0.5741], ["C", 0.9986, 0.8356, 0.5745], ["C", 0.9979, 0.333, 0.5739], ["Si", 0.1668, 0.6673, 0.534], ["Si", 0.3335, 0.0003, 0.5347], ["Si", 0.1662, 0.1669, 0.5343], ["Si", 0.3335, 0.4999, 0.5336], ["Si", 0.4991, 0.8337, 0.5344], ["Si", 0.4994, 0.3327, 0.5338], ["Si", 0.6659, 0.6667, 0.5332], ["Si", 0.8333, 0.0002, 0.5332], ["Si", 0.6663, 0.1671, 0.5342], ["Si", 0.8337, 0.4997, 0.5335], ["Si", 0.0001, 0.8342, 0.5338], ["Si", 0.9995, 0.333, 0.5336], ["C", 0.1667, 0.5, 0.5204], ["C", 0.3333, 0.8333, 0.5204], ["C", 0.1667, 1.0, 0.5204], ["C", 0.3333, 0.3333, 0.5204], ["C", 0.5, 0.6667, 0.5204], ["C", 0.5, 0.1667, 0.5204], ["C", 0.6667, 0.5, 0.5204], ["C", 0.8333, 0.8333, 0.5204], ["C", 0.6667, 1.0, 0.5204], ["C", 0.8333, 0.3333, 0.5204], ["C", 0.0, 0.6667, 0.5204], ["C", 0.0, 0.1667, 0.5204], ["Si", 0.1667, 0.5, 0.4797], ["Si", 0.3333, 0.8333, 0.4797], ["Si", 0.1667, 1.0, 0.4797], ["Si", 0.3333, 0.3333, 0.4797], ["Si", 0.5, 0.6667, 0.4797], ["Si", 0.5, 0.1667, 0.4797], ["Si", 0.6667, 0.5, 0.4797], ["Si", 0.8333, 0.8333, 0.4797], ["Si", 0.6667, 1.0, 0.4797], ["Si", 0.8333, 0.3333, 0.4797], ["Si", 0.0, 0.6667, 0.4797], ["Si", 0.0, 0.1667, 0.4797], ["C", 0.1667, 0.6667, 0.4662], ["C", 0.3333, 0.0, 0.4662], ["C", 0.1667, 0.1667, 0.4662], ["C", 0.3333, 0.5, 0.4662], ["C", 0.5, 0.8333, 0.4662], ["C", 0.5, 0.3333, 0.4662], ["C", 0.6667, 0.6667, 0.4662], ["C", 0.8333, 0.0, 0.4662], ["C", 0.6667, 0.1667, 0.4662], ["C", 0.8333, 0.5, 0.4662], ["C", 0.0, 0.8333, 0.4662], ["C", 0.0, 0.3333, 0.4662], ["Si", 0.1667, 0.6667, 0.4257], ["Si", 0.3333, 0.0, 0.4257], ["Si", 0.1667, 0.1667, 0.4257], ["Si", 0.3333, 0.5, 0.4257], ["Si", 0.5, 0.8333, 0.4257], ["Si", 0.5, 0.3333, 0.4257], ["Si", 0.6667, 0.6667, 0.4257], ["Si", 0.8333, 0.0, 0.4257], ["Si", 0.6667, 0.1667, 0.4257], ["Si", 0.8333, 0.5, 0.4257], ["Si", 0.0, 0.8333, 0.4257], ["Si", 0.0, 0.3333, 0.4257], ["C", 1.0, 0.5, 0.4124], ["C", 0.1667, 0.8333, 0.4124], ["C", 0.0, 0.0, 0.4124], ["C", 0.1667, 0.3333, 0.4124], ["C", 0.3333, 0.6667, 0.4124], ["C", 0.3333, 0.1667, 0.4124], ["C", 0.5, 0.5, 0.4124], ["C", 0.6667, 0.8333, 0.4124], ["C", 0.5, 1.0, 0.4124], ["C", 0.6667, 0.3333, 0.4124], ["C", 0.8333, 0.6667, 0.4124], ["C", 0.8333, 0.1667, 0.4124], ["Si", 1.0, 0.5, 0.3717], ["Si", 0.1667, 0.8333, 0.3717], ["Si", 0.0, 0.0, 0.3717], ["Si", 0.1667, 0.3333, 0.3717], ["Si", 0.3333, 0.6667, 0.3717], ["Si", 0.3333, 0.1667, 0.3717], ["Si", 0.5, 0.5, 0.3717], ["Si", 0.6667, 0.8333, 0.3717], ["Si", 0.5, 1.0, 0.3717], ["Si", 0.6667, 0.3333, 0.3717], ["Si", 0.8333, 0.6667, 0.3717], ["Si", 0.8333, 0.1667, 0.3717], ["C", 0.1667, 0.6667, 0.3582], ["C", 0.3333, 0.0, 0.3582], ["C", 0.1667, 0.1667, 0.3582], ["C", 0.3333, 0.5, 0.3582], ["C", 0.5, 0.8333, 0.3582], ["C", 0.5, 0.3333, 0.3582], ["C", 0.6667, 0.6667, 0.3582], ["C", 0.8333, 0.0, 0.3582], ["C", 0.6667, 0.1667, 0.3582], ["C", 0.8333, 0.5, 0.3582], ["C", 0.0, 0.8333, 0.3582], ["C", 0.0, 0.3333, 0.3582], ["H", 0.1667, 0.6667, 0.3353], ["H", 0.3333, 0.0, 0.3353], ["H", 0.1667, 0.1667, 0.3353], ["H", 0.3333, 0.5, 0.3353], ["H", 0.5, 0.8333, 0.3353], ["H", 0.5, 0.3333, 0.3353], ["H", 0.6667, 0.6667, 0.3353], ["H", 0.8333, 0.0, 0.3353], ["H", 0.6667, 0.1667, 0.3353], ["H", 0.8333, 0.5, 0.3353], ["H", 0.0, 0.8333, 0.3353], ["H", 0.0, 0.3333, 0.3353], ["Si", 0.0039, 0.5031, 0.0006], ["Si", 0.1694, 0.8357, 0.0013], ["Si", 0.003, 0.0039, 0.9988], ["Si", 0.167, 0.3328, 0.9991], ["Si", 0.3371, 0.6688, 0.0003], ["Si", 0.3395, 0.1665, 0.0003], ["Si", 0.4969, 0.4994, 0.0003], ["Si", 0.6701, 0.8378, 0.0], ["Si", 0.5007, 0.9991, 0.0012], ["Si", 0.6666, 0.3477, 0.9985], ["Si", 0.8435, 0.673, 0.001], ["Si", 0.8341, 0.1751, 0.9961], ["C", 0.1703, 0.6683, 0.0138], ["C", 0.3356, 0.9987, 0.0142], ["C", 0.1707, 0.168, 0.0132], ["C", 0.3336, 0.5022, 0.0133], ["C", 0.5033, 0.8345, 0.0143], ["C", 0.5014, 0.3375, 0.0142], ["C", 0.6706, 0.6692, 0.0118], ["C", 0.8346, 0.006, 0.0119], ["C", 0.6656, 0.1739, 0.011], ["C", 0.8367, 0.5033, 0.0135], ["C", 0.0042, 0.8385, 0.0145], ["C", 0.0005, 0.3355, 0.0128], ["Si", 0.1674, 0.6665, 0.0543], ["Si", 0.3335, 0.9997, 0.0544], ["Si", 0.1672, 0.1668, 0.0535], ["Si", 0.333, 0.5, 0.0539], ["Si", 0.5006, 0.8335, 0.0545], ["Si", 0.5002, 0.3339, 0.0542], ["Si", 0.6676, 0.6673, 0.0536], ["Si", 0.8337, 0.0018, 0.0531], ["Si", 0.6668, 0.1686, 0.053], ["Si", 0.8336, 0.4999, 0.0541], ["Si", 0.0008, 0.8346, 0.0544], ["Si", 0.9997, 0.3332, 0.0534], ["C", 0.1667, 0.5, 0.0674], ["C", 0.3333, 0.8333, 0.0674], ["C", 0.1667, 1.0, 0.0674], ["C", 0.3333, 0.3333, 0.0674], ["C", 0.5, 0.6667, 0.0674], ["C", 0.5, 0.1667, 0.0674], ["C", 0.6667, 0.5, 0.0674], ["C", 0.8333, 0.8333, 0.0674], ["C", 0.6667, 1.0, 0.0674], ["C", 0.8333, 0.3333, 0.0674], ["C", 0.0, 0.6667, 0.0674], ["C", 0.0, 0.1667, 0.0674], ["Si", 0.1667, 0.5, 0.108], ["Si", 0.3333, 0.8333, 0.108], ["Si", 0.1667, 1.0, 0.108], ["Si", 0.3333, 0.3333, 0.108], ["Si", 0.5, 0.6667, 0.108], ["Si", 0.5, 0.1667, 0.108], ["Si", 0.6667, 0.5, 0.108], ["Si", 0.8333, 0.8333, 0.108], ["Si", 0.6667, 1.0, 0.108], ["Si", 0.8333, 0.3333, 0.108], ["Si", 0.0, 0.6667, 0.108], ["Si", 0.0, 0.1667, 0.108], ["C", 0.1667, 0.6667, 0.1215], ["C", 0.3333, 0.0, 0.1215], ["C", 0.1667, 0.1667, 0.1215], ["C", 0.3333, 0.5, 0.1215], ["C", 0.5, 0.8333, 0.1215], ["C", 0.5, 0.3333, 0.1215], ["C", 0.6667, 0.6667, 0.1215], ["C", 0.8333, 0.0, 0.1215], ["C", 0.6667, 0.1667, 0.1215], ["C", 0.8333, 0.5, 0.1215], ["C", 0.0, 0.8333, 0.1215], ["C", 0.0, 0.3333, 0.1215], ["Si", 0.1667, 0.6667, 0.162], ["Si", 0.3333, 0.0, 0.162], ["Si", 0.1667, 0.1667, 0.162], ["Si", 0.3333, 0.5, 0.162], ["Si", 0.5, 0.8333, 0.162], ["Si", 0.5, 0.3333, 0.162], ["Si", 0.6667, 0.6667, 0.162], ["Si", 0.8333, 0.0, 0.162], ["Si", 0.6667, 0.1667, 0.162], ["Si", 0.8333, 0.5, 0.162], ["Si", 0.0, 0.8333, 0.162], ["Si", 0.0, 0.3333, 0.162], ["C", 1.0, 0.5, 0.1754], ["C", 0.1667, 0.8333, 0.1754], ["C", 0.0, 0.0, 0.1754], ["C", 0.1667, 0.3333, 0.1754], ["C", 0.3333, 0.6667, 0.1754], ["C", 0.3333, 0.1667, 0.1754], ["C", 0.5, 0.5, 0.1754], ["C", 0.6667, 0.8333, 0.1754], ["C", 0.5, 1.0, 0.1754], ["C", 0.6667, 0.3333, 0.1754], ["C", 0.8333, 0.6667, 0.1754], ["C", 0.8333, 0.1667, 0.1754], ["Si", 1.0, 0.5, 0.216], ["Si", 0.1667, 0.8333, 0.216], ["Si", 0.0, 0.0, 0.216], ["Si", 0.1667, 0.3333, 0.216], ["Si", 0.3333, 0.6667, 0.216], ["Si", 0.3333, 0.1667, 0.216], ["Si", 0.5, 0.5, 0.216], ["Si", 0.6667, 0.8333, 0.216], ["Si", 0.5, 1.0, 0.216], ["Si", 0.6667, 0.3333, 0.216], ["Si", 0.8333, 0.6667, 0.216], ["Si", 0.8333, 0.1667, 0.216], ["C", 0.1667, 0.6667, 0.2295], ["C", 0.3333, 0.0, 0.2295], ["C", 0.1667, 0.1667, 0.2295], ["C", 0.3333, 0.5, 0.2295], ["C", 0.5, 0.8333, 0.2295], ["C", 0.5, 0.3333, 0.2295], ["C", 0.6667, 0.6667, 0.2295], ["C", 0.8333, 0.0, 0.2295], ["C", 0.6667, 0.1667, 0.2295], ["C", 0.8333, 0.5, 0.2295], ["C", 0.0, 0.8333, 0.2295], ["C", 0.0, 0.3333, 0.2295], ["H", 0.1667, 0.6667, 0.2525], ["H", 0.3333, 0.0, 0.2525], ["H", 0.1667, 0.1667, 0.2525], ["H", 0.3333, 0.5, 0.2525], ["H", 0.5, 0.8333, 0.2525], ["H", 0.5, 0.3333, 0.2525], ["H", 0.6667, 0.6667, 0.2525], ["H", 0.8333, 0.0, 0.2525], ["H", 0.6667, 0.1667, 0.2525], ["H", 0.8333, 0.5, 0.2525], ["H", 0.0, 0.8333, 0.2525], ["H", 0.0, 0.3333, 0.2525], ["O", 0.1525, 0.8371, 0.6234], ["Si", 0.6661, 0.5083, 0.6348], ["O", 0.2356, 0.3354, 0.8515], ["O", 0.9178, 0.271, 0.8148], ["O", 0.9632, 0.4656, 0.6995], ["O", 0.8967, 0.0513, 0.7384], ["O", 0.0278, 0.3937, 0.8803], ["O", 0.8307, 0.1426, 0.6223], ["O", 0.7974, 0.9945, 0.6694], ["O", 0.028, 0.9364, 0.8486], ["O", 0.8678, 0.4366, 0.7543], ["O", 0.7982, 0.8597, 0.8814], ["O", 0.4511, 0.3894, 0.6897], ["Ca", 0.199, 0.1639, 0.9382], ["O", 0.487, 0.897, 0.8615], ["Si", 0.482, 0.9916, 0.8338], ["O", 0.4123, 0.8907, 0.8049], ["O", 0.689, 0.8503, 0.6216], ["Ca", 0.0671, 0.1413, 0.8191], ["O", 0.2737, 0.6207, 0.7935], ["O", 0.651, 0.1294, 0.8954], ["Si", 0.0193, 0.6782, 0.9512], ["O", 0.6517, 0.3883, 0.8514], ["O", 0.5138, 0.0205, 0.6246], ["Si", 0.8253, 0.996, 0.6362], ["Si", 0.508, 0.9728, 0.8934], ["Ca", 0.6313, 0.0659, 0.6765], ["Si", 0.6389, 0.491, 0.8275], ["O", 0.6679, 0.3642, 0.6233], ["O", 0.6622, 0.6032, 0.9227], ["O", 0.7743, 0.2039, 0.7185], ["Ca", 0.396, 0.1687, 0.7918], ["Ca", 0.4288, 0.2441, 0.8736], ["O", 0.5812, 0.5951, 0.8428], ["Ca", 0.6918, 0.4977, 0.7631], ["O", 0.1616, 0.4256, 0.672], ["O", 0.9575, 0.8509, 0.6856], ["Si", 0.8284, 0.3772, 0.7223], ["O", 0.2467, 0.6413, 0.7128], ["Ca", 0.7663, 0.8476, 0.7074], ["O", 0.2064, 0.0751, 0.7102], ["Si", 0.2446, 0.7419, 0.8083], ["O", 0.8312, 0.1947, 0.962], ["Ca", 0.1452, 0.1975, 0.7462], ["O", 0.0001, 0.9956, 0.9645], ["O", 0.6931, 0.395, 0.712], ["Si", 0.7834, 0.1181, 0.8049], ["Ca", 0.0549, 0.4208, 0.7776], ["O", 0.1588, 0.8173, 0.9661], ["Si", 0.1194, 0.4691, 0.7035], ["O", 0.6164, 0.9275, 0.7304], ["Ca", 0.3529, 0.4786, 0.8145], ["O", 0.3605, 0.6895, 0.9645], ["O", 0.5173, 0.5005, 0.6231], ["Si", 0.5775, 0.4566, 0.9411], ["O", 0.8747, 0.6779, 0.9659], ["O", 0.0625, 0.985, 0.9039], ["O", 0.9818, 0.1388, 0.869], ["O", 0.1889, 0.8403, 0.691], ["Ca", 0.5754, 0.678, 0.8872], ["O", 0.1649, 0.3638, 0.6226], ["O", 0.8176, 0.9894, 0.8089], ["O", 0.0388, 0.8331, 0.7383], ["Si", 0.377, 0.12, 0.7226], ["Ca", 0.3378, 0.0059, 0.6506], ["O", 0.651, 0.104, 0.8257], ["Ca", 0.9817, 0.6911, 0.6555], ["O", 0.4002, 0.0809, 0.8388], ["O", 0.363, 0.1571, 0.9667], ["O", 0.8104, 0.6486, 0.6207], ["O", 0.4857, 0.3255, 0.9188], ["Ca", 0.1468, 0.8308, 0.8794], ["O", 0.3277, 0.1763, 0.624], ["Si", 0.1599, 0.8976, 0.7638], ["O", 0.0132, 0.4933, 0.6229], ["Ca", 0.2941, 0.3131, 0.6561], ["O", 0.4994, 0.9724, 0.9653], ["O", 0.0117, 0.5291, 0.9646], ["O", 0.1874, 0.3094, 0.7871], ["O", 0.1818, 0.7284, 0.839], ["Si", 0.1626, 0.5115, 0.6397], ["Ca", 0.023, 0.3573, 0.9334], ["Si", 0.7602, 0.0743, 0.7408], ["O", 0.4872, 0.4893, 0.9654], ["O", 0.1548, 0.7648, 0.7813], ["Ca", 0.8062, 0.7989, 0.8289], ["O", 0.1635, 0.3297, 0.965], ["Ca", 0.8099, 0.2972, 0.8595], ["O", 0.4606, 0.113, 0.6954], ["Si", 0.0902, 0.8994, 0.7061], ["O", 0.434, 0.853, 0.6769], ["O", 0.1561, 0.022, 0.7819], ["Si", 0.5025, 0.8317, 0.9516], ["Si", 0.9686, 0.9822, 0.8767], ["O", 0.1121, 0.3752, 0.7301], ["O", 0.3217, 0.9705, 0.746], ["O", 0.1638, 0.6422, 0.6613], ["Si", 0.1173, 0.309, 0.8768], ["O", 0.6492, 0.834, 0.9637], ["O", 0.4274, 0.2472, 0.7456], ["Si", 0.6145, 0.4829, 0.6991], ["O", 0.7798, 0.5979, 0.8083], ["O", 0.7306, 0.1231, 0.7722], ["Ca", 0.4037, 0.8006, 0.7515], ["O", 0.9734, 0.0011, 0.6234], ["Si", 0.2747, 0.7496, 0.6852], ["Ca", 0.5491, 0.1692, 0.9381], ["O", 0.0141, 0.6885, 0.9177], ["O", 0.6629, 0.3863, 0.9629], ["O", 0.1878, 0.3139, 0.9072], ["O", 0.6577, 0.6109, 0.7222], ["O", 0.7084, 0.5473, 0.6681], ["O", 0.5164, 0.3983, 0.8027], ["Ca", 0.8577, 0.8302, 0.9318], ["O", 0.5117, 0.8468, 0.9163], ["O", 0.3128, 0.6348, 0.6228], ["O", 0.3721, 0.9924, 0.9015]]}, "structure_after_r2scan": {"lattice_angstrom": [[9.228, 5.328, 0.0], [-9.228, 5.328, 0.0], [0.0, 0.0, 46.626]], "sites_fractional": [["Si", 0.9998, 0.4975, 0.5872], ["Si", 0.1644, 0.833, 0.589], ["Si", 0.9961, 0.9996, 0.5878], ["Si", 0.1635, 0.3351, 0.5872], ["Si", 0.3302, 0.6627, 0.5882], ["Si", 0.3305, 0.1659, 0.5892], ["Si", 0.4983, 0.4983, 0.5864], ["Si", 0.6665, 0.8334, 0.5868], ["Si", 0.5005, 0.0022, 0.5906], ["Si", 0.665, 0.334, 0.5877], ["Si", 0.8313, 0.6662, 0.5853], ["Si", 0.8313, 0.1629, 0.5875], ["C", 0.1654, 0.6662, 0.5745], ["C", 0.3326, 0.9999, 0.5755], ["C", 0.1641, 0.1668, 0.5753], ["C", 0.333, 0.4986, 0.5739], ["C", 0.4976, 0.8324, 0.5759], ["C", 0.498, 0.3316, 0.5742], ["C", 0.6639, 0.6655, 0.5735], ["C", 0.8318, 0.9991, 0.5729], ["C", 0.6665, 0.1679, 0.5755], ["C", 0.8336, 0.4991, 0.5742], ["C", 0.9982, 0.8338, 0.5746], ["C", 0.9965, 0.3307, 0.5739], ["Si", 0.1667, 0.667, 0.5341], ["Si", 0.3334, 0.9999, 0.5347], ["Si", 0.1661, 0.1666, 0.5342], ["Si", 0.3335, 0.4997, 0.5336], ["Si", 0.499, 0.8333, 0.5345], ["Si", 0.4992, 0.3323, 0.5338], ["Si", 0.6658, 0.6666, 0.5332], ["Si", 0.8333, 0.0, 0.5332], ["Si", 0.6664, 0.1669, 0.5343], ["Si", 0.8337, 0.4994, 0.5335], ["Si", 0.9999, 0.8337, 0.5338], ["Si", 0.9991, 0.3324, 0.5336], ["C", 0.1667, 0.5, 0.5204], ["C", 0.3333, 0.8333, 0.5204], ["C", 0.1667, 1.0, 0.5204], ["C", 0.3333, 0.3333, 0.5204], ["C", 0.5, 0.6667, 0.5204], ["C", 0.5, 0.1667, 0.5204], ["C", 0.6667, 0.5, 0.5204], ["C", 0.8333, 0.8333, 0.5204], ["C", 0.6667, 1.0, 0.5204], ["C", 0.8333, 0.3333, 0.5204], ["C", 0.0, 0.6667, 0.5204], ["C", 0.0, 0.1667, 0.5204], ["Si", 0.1667, 0.5, 0.4797], ["Si", 0.3333, 0.8333, 0.4797], ["Si", 0.1667, 1.0, 0.4797], ["Si", 0.3333, 0.3333, 0.4797], ["Si", 0.5, 0.6667, 0.4797], ["Si", 0.5, 0.1667, 0.4797], ["Si", 0.6667, 0.5, 0.4797], ["Si", 0.8333, 0.8333, 0.4797], ["Si", 0.6667, 1.0, 0.4797], ["Si", 0.8333, 0.3333, 0.4797], ["Si", 0.0, 0.6667, 0.4797], ["Si", 0.0, 0.1667, 0.4797], ["C", 0.1667, 0.6667, 0.4662], ["C", 0.3333, 0.0, 0.4662], ["C", 0.1667, 0.1667, 0.4662], ["C", 0.3333, 0.5, 0.4662], ["C", 0.5, 0.8333, 0.4662], ["C", 0.5, 0.3333, 0.4662], ["C", 0.6667, 0.6667, 0.4662], ["C", 0.8333, 0.0, 0.4662], ["C", 0.6667, 0.1667, 0.4662], ["C", 0.8333, 0.5, 0.4662], ["C", 0.0, 0.8333, 0.4662], ["C", 0.0, 0.3333, 0.4662], ["Si", 0.1667, 0.6667, 0.4257], ["Si", 0.3333, 0.0, 0.4257], ["Si", 0.1667, 0.1667, 0.4257], ["Si", 0.3333, 0.5, 0.4257], ["Si", 0.5, 0.8333, 0.4257], ["Si", 0.5, 0.3333, 0.4257], ["Si", 0.6667, 0.6667, 0.4257], ["Si", 0.8333, 0.0, 0.4257], ["Si", 0.6667, 0.1667, 0.4257], ["Si", 0.8333, 0.5, 0.4257], ["Si", 0.0, 0.8333, 0.4257], ["Si", 0.0, 0.3333, 0.4257], ["C", 1.0, 0.5, 0.4124], ["C", 0.1667, 0.8333, 0.4124], ["C", 0.0, 0.0, 0.4124], ["C", 0.1667, 0.3333, 0.4124], ["C", 0.3333, 0.6667, 0.4124], ["C", 0.3333, 0.1667, 0.4124], ["C", 0.5, 0.5, 0.4124], ["C", 0.6667, 0.8333, 0.4124], ["C", 0.5, 1.0, 0.4124], ["C", 0.6667, 0.3333, 0.4124], ["C", 0.8333, 0.6667, 0.4124], ["C", 0.8333, 0.1667, 0.4124], ["Si", 1.0, 0.5, 0.3717], ["Si", 0.1667, 0.8333, 0.3717], ["Si", 0.0, 0.0, 0.3717], ["Si", 0.1667, 0.3333, 0.3717], ["Si", 0.3333, 0.6667, 0.3717], ["Si", 0.3333, 0.1667, 0.3717], ["Si", 0.5, 0.5, 0.3717], ["Si", 0.6667, 0.8333, 0.3717], ["Si", 0.5, 1.0, 0.3717], ["Si", 0.6667, 0.3333, 0.3717], ["Si", 0.8333, 0.6667, 0.3717], ["Si", 0.8333, 0.1667, 0.3717], ["C", 0.1667, 0.6667, 0.3582], ["C", 0.3333, 0.0, 0.3582], ["C", 0.1667, 0.1667, 0.3582], ["C", 0.3333, 0.5, 0.3582], ["C", 0.5, 0.8333, 0.3582], ["C", 0.5, 0.3333, 0.3582], ["C", 0.6667, 0.6667, 0.3582], ["C", 0.8333, 0.0, 0.3582], ["C", 0.6667, 0.1667, 0.3582], ["C", 0.8333, 0.5, 0.3582], ["C", 0.0, 0.8333, 0.3582], ["C", 0.0, 0.3333, 0.3582], ["H", 0.1667, 0.6667, 0.3353], ["H", 0.3333, 0.0, 0.3353], ["H", 0.1667, 0.1667, 0.3353], ["H", 0.3333, 0.5, 0.3353], ["H", 0.5, 0.8333, 0.3353], ["H", 0.5, 0.3333, 0.3353], ["H", 0.6667, 0.6667, 0.3353], ["H", 0.8333, 0.0, 0.3353], ["H", 0.6667, 0.1667, 0.3353], ["H", 0.8333, 0.5, 0.3353], ["H", 0.0, 0.8333, 0.3353], ["H", 0.0, 0.3333, 0.3353], ["Si", 0.003, 0.501, 0.0009], ["Si", 0.1678, 0.8333, 0.0012], ["Si", 0.0007, 0.0009, 0.9991], ["Si", 0.1661, 0.3305, 0.999], ["Si", 0.3351, 0.6661, 0.0008], ["Si", 0.3387, 0.1645, 0.0002], ["Si", 0.496, 0.4969, 0.0002], ["Si", 0.6689, 0.8352, 0.0004], ["Si", 0.4995, 0.9966, 0.0015], ["Si", 0.6657, 0.3447, 0.9989], ["Si", 0.8423, 0.6703, 0.001], ["Si", 0.8327, 0.1728, 0.9962], ["C", 0.1693, 0.6667, 0.0139], ["C", 0.3344, 0.9966, 0.0141], ["C", 0.1695, 0.1657, 0.013], ["C", 0.3326, 0.4998, 0.0133], ["C", 0.5022, 0.8323, 0.0145], ["C", 0.5004, 0.3354, 0.0143], ["C", 0.6696, 0.6669, 0.0118], ["C", 0.8333, 0.004, 0.012], ["C", 0.6647, 0.1715, 0.0111], ["C", 0.8357, 0.5011, 0.0136], ["C", 0.0029, 0.8363, 0.0144], ["C", 0.9998, 0.3335, 0.0128], ["Si", 0.1673, 0.6663, 0.0543], ["Si", 0.3331, 0.9992, 0.0543], ["Si", 0.1671, 0.1663, 0.0534], ["Si", 0.3327, 0.4994, 0.0538], ["Si", 0.5004, 0.8331, 0.0546], ["Si", 0.4999, 0.3334, 0.0541], ["Si", 0.6675, 0.6668, 0.0536], ["Si", 0.8335, 0.0014, 0.0531], ["Si", 0.6665, 0.1682, 0.053], ["Si", 0.8333, 0.4995, 0.0541], ["Si", 0.0006, 0.8342, 0.0543], ["Si", 0.9996, 0.3329, 0.0534], ["C", 0.1667, 0.5, 0.0674], ["C", 0.3333, 0.8333, 0.0674], ["C", 0.1667, 1.0, 0.0674], ["C", 0.3333, 0.3333, 0.0674], ["C", 0.5, 0.6667, 0.0674], ["C", 0.5, 0.1667, 0.0674], ["C", 0.6667, 0.5, 0.0674], ["C", 0.8333, 0.8333, 0.0674], ["C", 0.6667, 1.0, 0.0674], ["C", 0.8333, 0.3333, 0.0674], ["C", 0.0, 0.6667, 0.0674], ["C", 0.0, 0.1667, 0.0674], ["Si", 0.1667, 0.5, 0.108], ["Si", 0.3333, 0.8333, 0.108], ["Si", 0.1667, 1.0, 0.108], ["Si", 0.3333, 0.3333, 0.108], ["Si", 0.5, 0.6667, 0.108], ["Si", 0.5, 0.1667, 0.108], ["Si", 0.6667, 0.5, 0.108], ["Si", 0.8333, 0.8333, 0.108], ["Si", 0.6667, 1.0, 0.108], ["Si", 0.8333, 0.3333, 0.108], ["Si", 0.0, 0.6667, 0.108], ["Si", 0.0, 0.1667, 0.108], ["C", 0.1667, 0.6667, 0.1215], ["C", 0.3333, 0.0, 0.1215], ["C", 0.1667, 0.1667, 0.1215], ["C", 0.3333, 0.5, 0.1215], ["C", 0.5, 0.8333, 0.1215], ["C", 0.5, 0.3333, 0.1215], ["C", 0.6667, 0.6667, 0.1215], ["C", 0.8333, 0.0, 0.1215], ["C", 0.6667, 0.1667, 0.1215], ["C", 0.8333, 0.5, 0.1215], ["C", 0.0, 0.8333, 0.1215], ["C", 0.0, 0.3333, 0.1215], ["Si", 0.1667, 0.6667, 0.162], ["Si", 0.3333, 0.0, 0.162], ["Si", 0.1667, 0.1667, 0.162], ["Si", 0.3333, 0.5, 0.162], ["Si", 0.5, 0.8333, 0.162], ["Si", 0.5, 0.3333, 0.162], ["Si", 0.6667, 0.6667, 0.162], ["Si", 0.8333, 0.0, 0.162], ["Si", 0.6667, 0.1667, 0.162], ["Si", 0.8333, 0.5, 0.162], ["Si", 0.0, 0.8333, 0.162], ["Si", 0.0, 0.3333, 0.162], ["C", 1.0, 0.5, 0.1754], ["C", 0.1667, 0.8333, 0.1754], ["C", 0.0, 0.0, 0.1754], ["C", 0.1667, 0.3333, 0.1754], ["C", 0.3333, 0.6667, 0.1754], ["C", 0.3333, 0.1667, 0.1754], ["C", 0.5, 0.5, 0.1754], ["C", 0.6667, 0.8333, 0.1754], ["C", 0.5, 1.0, 0.1754], ["C", 0.6667, 0.3333, 0.1754], ["C", 0.8333, 0.6667, 0.1754], ["C", 0.8333, 0.1667, 0.1754], ["Si", 1.0, 0.5, 0.216], ["Si", 0.1667, 0.8333, 0.216], ["Si", 0.0, 0.0, 0.216], ["Si", 0.1667, 0.3333, 0.216], ["Si", 0.3333, 0.6667, 0.216], ["Si", 0.3333, 0.1667, 0.216], ["Si", 0.5, 0.5, 0.216], ["Si", 0.6667, 0.8333, 0.216], ["Si", 0.5, 1.0, 0.216], ["Si", 0.6667, 0.3333, 0.216], ["Si", 0.8333, 0.6667, 0.216], ["Si", 0.8333, 0.1667, 0.216], ["C", 0.1667, 0.6667, 0.2295], ["C", 0.3333, 0.0, 0.2295], ["C", 0.1667, 0.1667, 0.2295], ["C", 0.3333, 0.5, 0.2295], ["C", 0.5, 0.8333, 0.2295], ["C", 0.5, 0.3333, 0.2295], ["C", 0.6667, 0.6667, 0.2295], ["C", 0.8333, 0.0, 0.2295], ["C", 0.6667, 0.1667, 0.2295], ["C", 0.8333, 0.5, 0.2295], ["C", 0.0, 0.8333, 0.2295], ["C", 0.0, 0.3333, 0.2295], ["H", 0.1667, 0.6667, 0.2525], ["H", 0.3333, 0.0, 0.2525], ["H", 0.1667, 0.1667, 0.2525], ["H", 0.3333, 0.5, 0.2525], ["H", 0.5, 0.8333, 0.2525], ["H", 0.5, 0.3333, 0.2525], ["H", 0.6667, 0.6667, 0.2525], ["H", 0.8333, 0.0, 0.2525], ["H", 0.6667, 0.1667, 0.2525], ["H", 0.8333, 0.5, 0.2525], ["H", 0.0, 0.8333, 0.2525], ["H", 0.0, 0.3333, 0.2525], ["O", 0.1524, 0.8327, 0.6234], ["Si", 0.6649, 0.5061, 0.6347], ["O", 0.2238, 0.3113, 0.8514], ["O", 0.9056, 0.2457, 0.8142], ["O", 0.9591, 0.4438, 0.6996], ["O", 0.8892, 0.0306, 0.7387], ["O", 0.0204, 0.3768, 0.8795], ["O", 0.8292, 0.1377, 0.6227], ["O", 0.799, 0.9864, 0.6695], ["O", 0.0202, 0.9178, 0.8488], ["O", 0.8544, 0.4096, 0.7538], ["O", 0.7888, 0.8404, 0.8809], ["O", 0.4482, 0.3675, 0.6892], ["Ca", 0.1921, 0.1525, 0.939], ["O", 0.4781, 0.8768, 0.8628], ["Si", 0.4725, 0.9681, 0.8348], ["O", 0.403, 0.8672, 0.8059], ["O", 0.6899, 0.8471, 0.6216], ["Ca", 0.0574, 0.1202, 0.8191], ["O", 0.2624, 0.5994, 0.7938], ["O", 0.6466, 0.1146, 0.8955], ["Si", 0.018, 0.6726, 0.9512], ["O", 0.641, 0.3632, 0.8515], ["O", 0.5105, 0.0165, 0.625], ["Si", 0.8272, 0.9917, 0.6361], ["Si", 0.5019, 0.9594, 0.8942], ["Ca", 0.6274, 0.0524, 0.674], ["Si", 0.6256, 0.4648, 0.8279], ["O", 0.6672, 0.3626, 0.6233], ["O", 0.6613, 0.5959, 0.9229], ["O", 0.7654, 0.1797, 0.7183], ["Ca", 0.3946, 0.1413, 0.7927], ["Ca", 0.4196, 0.2232, 0.8746], ["O", 0.5716, 0.5717, 0.8432], ["Ca", 0.6717, 0.4619, 0.7628], ["O", 0.1638, 0.4195, 0.6718], ["O", 0.9603, 0.8447, 0.6861], ["Si", 0.8213, 0.3538, 0.7215], ["O", 0.2419, 0.629, 0.7129], ["Ca", 0.7586, 0.8259, 0.7063], ["O", 0.209, 0.0618, 0.7127], ["Si", 0.2345, 0.7203, 0.809], ["O", 0.8275, 0.1914, 0.9621], ["Ca", 0.1334, 0.1773, 0.7465], ["O", 0.9946, 0.9903, 0.9647], ["O", 0.6922, 0.3761, 0.7092], ["Si", 0.7711, 0.0919, 0.8048], ["Ca", 0.0433, 0.3997, 0.7776], ["O", 0.156, 0.8134, 0.966], ["Si", 0.1182, 0.4557, 0.7036], ["O", 0.6094, 0.9002, 0.7306], ["Ca", 0.3409, 0.4548, 0.8145], ["O", 0.3569, 0.6844, 0.9649], ["O", 0.5162, 0.4987, 0.623], ["Si", 0.576, 0.4496, 0.9414], ["O", 0.8739, 0.6739, 0.9657], ["O", 0.0526, 0.9695, 0.9041], ["O", 0.9698, 0.119, 0.8688], ["O", 0.1908, 0.832, 0.691], ["Ca", 0.567, 0.6598, 0.8872], ["O", 0.1618, 0.3592, 0.6223], ["O", 0.8066, 0.964, 0.8088], ["O", 0.0372, 0.8141, 0.7384], ["Si", 0.3797, 0.1026, 0.7238], ["Ca", 0.3336, 0.0016, 0.6505], ["O", 0.6406, 0.0791, 0.826], ["Ca", 0.9817, 0.6862, 0.6547], ["O", 0.3913, 0.0578, 0.8397], ["O", 0.362, 0.1544, 0.9665], ["O", 0.8093, 0.6465, 0.6208], ["O", 0.4868, 0.3193, 0.9187], ["Ca", 0.1415, 0.8177, 0.8799], ["O", 0.3267, 0.1726, 0.6239], ["Si", 0.1559, 0.8797, 0.7642], ["O", 0.0106, 0.4898, 0.6228], ["Ca", 0.2986, 0.3157, 0.6546], ["O", 0.4975, 0.968, 0.9655], ["O", 0.0105, 0.5245, 0.9649], ["O", 0.1738, 0.2894, 0.7871], ["O", 0.1725, 0.7077, 0.8398], ["Si", 0.1598, 0.5055, 0.6394], ["Ca", 0.0199, 0.3507, 0.9338], ["Si", 0.7501, 0.05, 0.7406], ["O", 0.4856, 0.484, 0.9653], ["O", 0.1457, 0.747, 0.7824], ["Ca", 0.7998, 0.7737, 0.8288], ["O", 0.1611, 0.3244, 0.9649], ["Ca", 0.8018, 0.2755, 0.8593], ["O", 0.4588, 0.0923, 0.6963], ["Si", 0.0912, 0.8878, 0.7068], ["O", 0.434, 0.8355, 0.6766], ["O", 0.1536, 0.0065, 0.7817], ["Si", 0.4989, 0.8258, 0.9523], ["Si", 0.9587, 0.9634, 0.8766], ["O", 0.1134, 0.3618, 0.7301], ["O", 0.3198, 0.9518, 0.7473], ["O", 0.1591, 0.6324, 0.6617], ["Si", 0.1064, 0.2886, 0.8766], ["O", 0.6468, 0.83, 0.964], ["O", 0.4438, 0.2309, 0.7469], ["Si", 0.6113, 0.4648, 0.6986], ["O", 0.7644, 0.569, 0.8079], ["O", 0.7154, 0.0947, 0.7721], ["Ca", 0.3983, 0.7789, 0.7523], ["O", 0.9754, 0.9988, 0.6233], ["Si", 0.2737, 0.7384, 0.6852], ["Ca", 0.5515, 0.1647, 0.9385], ["O", 0.0154, 0.6752, 0.9177], ["O", 0.6617, 0.3814, 0.963], ["O", 0.1771, 0.2955, 0.907], ["O", 0.6511, 0.5878, 0.7227], ["O", 0.7038, 0.5438, 0.6681], ["O", 0.4992, 0.3695, 0.8039], ["Ca", 0.8477, 0.8241, 0.9329], ["O", 0.5053, 0.836, 0.9171], ["O", 0.3094, 0.6304, 0.6227], ["O", 0.3682, 0.9842, 0.9015]]}, "definitions": "The barrier for holes is the channel's valence edge less the insulator's, and that for electrons is the insulator's conduction edge less the channel's. By our own rule, the glass's valence edge passes over one filled level for every 20 anions, which in oxides usually puts it 0.2 to 0.7 eV under the highest, and with nitrogen can put it further. Its conduction edge passes over up to as many empty levels that are spread over fewer than ten atoms.", "run_times": ["r²SCAN and HSE06 on the channel's crystal (8 atoms): 8 s on 16 vCPUs (Intel Xeon).", "melt, quench and vibrations of the glass with PET-MAD, 6 runs (115 atoms): 2,171 to 2,565 s each on 4 vCPUs (AMD EPYC).", "r²SCAN relaxation of the glass in the DFT code, 6 runs (115 atoms): 167 to 772 s each on 16 vCPUs (AMD EPYC, Intel Xeon).", "levels of the glass in the DFT code, once with HSE06 and twice with dielectric-dependent PBE0, 6 runs (115 atoms): 275 to 864 s each on 16 vCPUs (AMD EPYC, Intel Xeon).", "melt and quench of the insulator on the channel with PET-MAD, 10 runs (285 atoms): 817 to 3,492 s each on 16 vCPUs (AMD EPYC, Intel Xeon).", "r²SCAN relaxation of the stack in the DFT code, 10 runs (381 atoms): 195 to 561 s each on 16 vCPUs (AMD EPYC, Intel Xeon)."]}